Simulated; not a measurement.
{"formula": "CuP3O9", "space_group": "Cc", "property": "piezoelectric response", "method": {"name": "r²SCAN, from the Berry phases and stresses of strained cells, the Born charges and the vibrations at Γ, at 0 K, with those charges from Berry phases, and with the electronic permittivity in HSE06, in its magnetic order", "program": "dft", "known_error": "In our tests of r²SCAN on three crystals like wurtzite, d₃₃ was 2 to 20% from the measured one, and a soft crystal's coefficients, or those whose electrons' and atoms' parts largely cancel, can be much further off; none of those tests was on a magnet."}, "notes": ["Perturbation theory here doesn't take r²SCAN with spin, so the electronic permittivity, on which k² and g rest in part, is HSE06's. In our tests HSE06's electronic permittivity was 5% below the measured one in MnO, and 7 to 25% below PBEsol+U's in four oxides.", "The coefficients are the independent ones of one domain, in Voigt's notation, with x along a and y in the plane of a and b. e is for a held strain, and d for a free crystal. Both change sign in the inverted crystal.", "The remaining notes are on the crystal's structure and ground state.", "r²SCAN can choose the wrong magnetic order, or give one to a crystal that really has none."], "caution": "The crystal's structure or ground state is in some doubt; see the notes after the results.", "structure": {"cell": {"a": 12.91, "b": 6.388, "c": 9.269, "beta": 126.81}, "sites": [["Cu", "4a", 0, 0.2398, 0], ["P", "4a", 0.1345, 0.1022, 0.8203], ["P", "4a", 0.2435, 0.4534, 0.7368], ["P", "4a", 0.3646, 0.086, 0.6791], ["O", "4a", 0.0211, 0.1115, 0.8257], ["O", "4a", 0.1211, 0.038, 0.1813], ["O", "4a", 0.1546, 0.4017, 0.0852], ["O", "4a", 0.1629, 0.3303, 0.7866], ["O", "4a", 0.2659, 0.0539, 0.01], ["O", "4a", 0.2802, 0.2855, 0.6477], ["O", "4a", 0.3584, 0.4602, 0.4103], ["O", "4a", 0.3975, 0.0235, 0.3444], ["O", "4a", 0.4754, 0.1461, 0.6769]], "relaxed_in": "r²SCAN", "starting_structure": "a calculated one from the Alexandria database"}, "values": {"largest_longitudinal_e_C_per_m2": 0.18, "largest_longitudinal_d_pC_per_N": 1.4, "largest_shear_d_pC_per_N": 2.2, "size_of_hydrostatic_d_pC_per_N": 0.9, "largest_longitudinal_g_mV_m_per_N": 22.9, "largest_thickness_coupling_k2_percent": 0.3, "largest_shear_thickness_coupling_k2_percent": 0.3, "largest_clamped_film_e31f_C_per_m2": 0.15, "largest_harvesting_figure_GPa": 0.39, "e_C_per_m2": {"e11": 0.15, "e12": -0.06, "e13": 0.04, "e15": -0.02, "e24": -0.08, "e26": 0.05, "e31": -0.07, "e32": -0.09, "e33": 0.02, "e35": 0.09}, "d_pC_per_N": {"d11": 1.3, "d12": -0.9, "d13": 0.5, "d15": 0.0, "d24": -1.6, "d26": 0.9, "d31": -0.2, "d32": -0.7, "d33": 0.6, "d35": 1.7}, "elastic_constants_GPa": {"C11": 138, "C12": 50.2, "C13": 25.1, "C22": 159, "C23": 46.9, "C33": 108, "C44": 50.6, "C55": 54.5, "C66": 65.0, "C15": -15.0, "C25": 1.3, "C35": -3.6, "C46": 3.8}}, "ground_state": {"method": "r²SCAN", "program": "dft", "energy_above_hull_meV_per_atom": 20, "magnetic_order": "ferromagnetic", "kind_of_order_is_decided_in_this_method": false}, "notes_on_the_results": {"notes": ["The longitudinal e is largest in size along (x, y, z) = (−0.88, 0.00, 0.48), at −0.18 C/m². Of that, −0.07 comes from the electrons with the atoms held, and −0.11 from the atoms' shifts, to which the vibration at 1168 cm⁻¹ (69% O and 31% P, by kinetic energy) gives −0.15.", "A plate's most nearly longitudinal thickness vibration has a coupling k² of up to 0.3%, with the plate's normal along (x, y, z) = (−0.84, 0.00, 0.54). Along it, the static permittivity with the cell held is 8.4, and the stiffness against stretching is 155 GPa. A shear thickness vibration's k² is up to 0.3%, with the normal along (x, y, z) = (0.42, 0.47, 0.78). Its motion is along (x, y, z) = (−0.52, 0.76, −0.40), with an e of 0.09 C/m² in size and a stiffness at zero field of 43.2 GPa. The static permittivity along that normal is 6.9.", "In a film that its substrate holds in the plane, the transverse coefficient e₃₁,f, which is the charge on its faces for a stretch in the plane, is up to 0.15 C/m² in size, with the film's normal along (x, y, z) = (0.60, 0.00, 0.80). With that normal, e₃₁,f is −0.15 C/m² for a stretch along (x, y, z) = (0.00, 1.00, 0.00), against −0.04 for one across that. Of the −0.15, +0.21 comes from the electrons with the atoms held, and −0.36 from the atoms' shifts. The harvesting figure e₃₁,f²/ε is up to 0.39 GPa, with the normal along (x, y, z) = (0.57, 0.00, 0.82), where the film's relative permittivity is 6.7.", "In size, the largest longitudinal d is 1.4 pC/N, along (x, y, z) = (0.69, 0.00, 0.73). The largest voltage coefficient g of a plate with electrodes on its faces, which is d over the free crystal's permittivity, both along its normal, is 22.9 mV m/N, along (x, y, z) = (0.63, 0.00, 0.78). The largest shear coefficient of any cut is 2.2 pC/N in size, with the field along (x, y, z) = (0.37, 0.55, 0.75), and the shear in a plane that contains the field. The hydrostatic coefficient, which is the polarisation that an equal pressure on all sides gives, is 0.9 pC/N in size.", "A comparison in PBEsol, with a U of 7 eV on Cu, on the crystal relaxed again, gave no result. In PBEsol+U the least direct gap is only 0.18 eV, under our limit of 0.3 eV, below which the response to a field may not be converged. That relaxation, and any run in PBEsol with phonons or Berry phases, count in this record's times, but not in its values.", "The remaining notes are on the crystal's structure and ground state.", "The magnetic order is undecided, since the lowest states are too close to rank with confidence.", "The gap depends on the order: in r²SCAN and on the same k-points, another state, with opposed spins and no net moment, has a gap that is 0.15 eV wider.", "Without a U, the gap in r²SCAN of a compound with moments on an open d shell can be several times too narrow."]}, "run_times": {"this_property": ["r²SCAN finite-difference Γ-point phonons with their ground state (26 atoms, 75 k-points, spin-polarised): 43 min on 16 vCPUs (Intel Xeon).", "r²SCAN single point with Berry-phase polarisation, 88 runs (26 atoms, 6×6×6 k-mesh, spin-polarised): 29 s to 2.9 min each on 16 vCPUs, summing to 81 min.", "HSE06 single point (26 atoms, 36 k-points, spin-polarised): 67 s on 16 vCPUs (AMD EPYC).", "HSE06 DFPT permittivity and Born charges with their ground state (26 atoms, 36 k-points, further k-points of its own for the field's response, spin-polarised): 20 min on 32 vCPUs (Intel Xeon).", "PBEsol+U single point (26 atoms, 36 k-points, spin-polarised): 27 s on 4 vCPUs (AMD EPYC).", "PBEsol+U single point, 2 runs (26 atoms, 144 k-points, spin-polarised): 21 to 27 s each on 16 vCPUs (AMD EPYC).", "PBEsol+U relaxation (26 atoms, 72 k-points, spin-polarised, 8 steps): 29 s on 16 vCPUs (AMD EPYC).", "PBEsol+U single point with band energies, 3 runs (26 atoms, 144 k-points, spin-polarised): from 38 s (bands at 49 k-points) to 58 s (bands at 114 k-points) on 16 vCPUs (AMD EPYC), summing to 2.3 min.", "Together these used 45 vCPU-hours."]}}